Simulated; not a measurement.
{"formula": "Ba2MgBi2", "space_group": "Cmc2_1", "property": "point defect", "of": {"defect": "Li on Mg's site"}, "method": {"name": "DD-RSH-CAM supercell at one k-point, with the atoms held where r²SCAN+rVV10 left them after a search in PBEsol, and corrected for its size", "program": "VASP 6.6.1, with our DFT code for the band gap and the permittivities, and pydefect 0.10.1 for the correction", "known_error": "Four deep acceptors' levels were 0.4 to 1.2 eV deeper than measured."}, "notes": ["Charges from +1 to −1 were calculated, in a supercell of 50 atoms whose images lie 12.9 Å apart. There, at one mean-value k-point, away from Γ, VASP relaxed nine defect structures with PBEsol, and then, with r²SCAN+rVV10, the best at each charge that the defect held. A relaxation stops, often at its first step in the second functional, once it is predicted to gain under 4 meV more in the first or 8 meV in the second, and that gain is counted. One that runs out of steps may have up to 50 meV left. The size correction (after Kumagai and Oba) uses a static permittivity of 16.1 to 16.4 by axis.", "Only the nearest neighbours are listed, so longer bonds may be left out.", "The remaining notes are on the crystal's structure and ground state.", "The ground state's two gaps alone don't show whether spin–orbit coupling has inverted the bands.", "Without spin–orbit coupling, the gap in r²SCAN+rVV10 of a compound of Pb, Bi or Po can be far wider than the real one, as it is in PbTe and Bi₂Te₃.", "With spin–orbit coupling a gap in r²SCAN+rVV10 is usually too narrow, unless the bands are inverted, so it needn't be nearer the real one than the gap without."], "caution": "Some of these results are doubtful; see the notes after them.", "structure": {"cell": {"a": 4.996, "b": 18.659, "c": 8.538}, "sites": [["Ba", "4a", 0, 0.0325, 0], ["Ba", "4a", 0, 0.205, 0.3254], ["Mg", "4a", 0, 0.4076, 0.148], ["Bi", "4a", 0, 0.1686, 0.7278], ["Bi", "4a", 0, 0.4372, 0.7929]], "relaxed_in": "r²SCAN+rVV10", "starting_structure": "a calculated one from the Open Quantum Materials Database"}, "values": {"host_band_gap_eV": 1.06, "stable_charges": [0, -1], "transition_levels": [{"charges": "0/-1", "above_valence_band_eV": null, "below_conduction_band_eV": null}]}, "ground_state": {"method": "r²SCAN+rVV10", "program": "our DFT code", "energy_above_hull_meV_per_atom": 0, "magnetic_order": "none"}, "notes_on_the_results": {"notes": ["VASP then ran DD-RSH-CAM on three of the defect's structures and on the perfect cell, with the atoms held. Those are the states that were stable in r²SCAN or might become so, and the hybrid hasn't tested any other charge. The valence-band top is the perfect cell's highest level, moved by r²SCAN's step from its k-point to the true top, and the gap of 1.1 eV is DD-RSH-CAM's by our DFT code. These values leave out spin–orbit coupling, which narrows the ground state's gap by 0.42 eV. DD-RSH-CAM's share of exact exchange falls from 100% at short range to 10% at long range, which is the inverse of the crystal's electronic permittivity, and is half way between at 0.4 Å.", "A carrier is widely spread in the hybrid. In so small a cell its exchange with itself and the size correction then make its level too deep, so that isn't settled. In our tests such acceptors came out 0.15 to 0.35 eV deeper than measured.", "As the Fermi level rises through the gap, the defect's charge goes from 0 to −1. (0/−1) isn't settled, and came out 0.10 eV above the valence-band top and 0.96 eV below the conduction-band bottom. No positive state was found to be stable in the gap (though the crossing (+1/0) lies only 0.07 eV inside the valence band).", "Counting from the valence-band top, the study from r²SCAN+rVV10's energies, in HSE06's gap of 1.0 eV, has (0/−1) shallow, about 0.02 eV from the valence-band top by a hydrogen-like model.", "At a charge of −1, it has 4 Bi at 2.94 to 3.24 Å and 1 Ba at 3.58 Å, where Mg had 4 Bi at 2.95 to 3.15 Å and 1 Ba at 3.64 Å. At a charge of 0, with one unpaired electron, it has 4 Bi at 2.92 to 3.24 Å, where Mg had 4 Bi at 2.95 to 3.15 Å.", "At a charge of 0 a carrier has a wide orbital, which in so small a cell gains up to 0.15 eV too much by exchange with itself, so it may be bound that much less.", "Another form of this crystal is 3 meV per atom lower, so this one may be unstable to a distortion that this supercell can't hold."]}, "run_times": {"this_property": ["Our DFT code, r²SCAN DFPT permittivity and Born charges with their ground state (10 atoms, 60 k-points, 540-point k-mesh for the density and further k-points of its own for the field's response): 2.7 min on 16 vCPUs (AMD EPYC).", "Our DFT code, RPA@r²SCAN dielectric matrix at one q-point with its ground state (10 atoms, 3 k-points, 1,660 empty bands, 150 eV screening cutoff): 70 s on 16 vCPUs (AMD EPYC).", "Our DFT code, DD-RSH-CAM single point (10 atoms, 48 k-points): 2.0 min on 32 vCPUs (Intel Xeon).", "Our DFT code, DD-RSH-CAM's screened stand-in single point with band energies (10 atoms, 48 k-points, bands at 2 k-points): 3.2 min on 32 vCPUs (Intel Xeon).", "Our DFT code, r²SCAN single point, 2 runs (10 atoms): 17 s (24 k-points) and 34 s (144 k-points) on 4 vCPUs (AMD EPYC).", "Our DFT code, r²SCAN single point with band energies (10 atoms, 60 k-points, bands at 102 k-points): 25 s on 16 vCPUs (AMD EPYC).", "Our DFT code, r²SCAN single point with band energies (10 atoms, 60 k-points, bands at 11 k-points): 23 s on 4 vCPUs (AMD EPYC).", "Our DFT code, HSE06 single point with band energies (10 atoms, 48 k-points, bands at 2 k-points): 2.0 min on 32 vCPUs (AMD EPYC).", "Our DFT code, r²SCAN single point with band energies (10 atoms, 48 k-points, bands at 4 k-points): 14 s on 4 vCPUs (Intel Xeon).", "Our DFT code, r²SCAN DFPT Γ-point phonons, permittivity and Born charges with their ground state (10 atoms, 60 k-points, 540-point k-mesh for the density and further k-points of its own for the field's response): 3.2 min on 16 vCPUs (AMD EPYC).", "pydefect, finite-size charge corrections, 12 runs: 2 to 3 s each on 4 vCPUs (AMD EPYC), summing to 28 s.", "Its runs, timed or not, include those on the perfect crystal, and the semilocal search for the defect's structures."]}}